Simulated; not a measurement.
{"formula": "Pd3AgAu2", "space_group": "Cmmm", "property": "relaxed structure and formation energy", "method": {"name": "r²SCAN", "program": "dft", "known_error": "On alloys and other crystals with few anions or none in our tests, it missed measured formation enthalpies by 0.05 eV per atom and volumes by 1.5% on average. Its competing phases and elements may have used any of our builds. Put on one zero, their energies agreed within 0.13 meV per atom in nine of ten, but about one magnetic run in fifty ended in another state."}, "notes": ["A learned potential took the relaxation's first steps, and DFT finished it. No distortion of lower symmetry was looked for, except any that an order of spins or orbitals brings, so the crystal may be unstable against one.", "The values with spin–orbit coupling rest on a further run, with no atom moved. All the others leave it out.", "The hull is built from a list of measured and predicted phases of these elements, in the same method. Most of those were relaxed by a learned potential and then loosely by DFT, which in a few left the potential's cell as it was.", "In our tests the cohesive energies of 22 transition metals missed by 0.4 eV per atom on average, and a compound carries its elements' errors in proportion.", "The states at the Fermi level are averaged over about 0.1 eV.", "A label such as Pd1 counts that element's sites, in the structure's order.", "The formation energy is relative to fcc Pd (ferromagnetic in r²SCAN, unlike the real metal; the moments lower that metal by about 10 meV per Pd atom), fcc Ag and fcc Au.", "Our list of phases has no other structure of this formula, so none was compared."], "values": {"formation_energy_eV_per_atom": -0.089, "energy_above_hull_meV_per_atom": 18, "cohesive_energy_eV_per_atom": 3.76, "band_gap_eV": 0.0, "states_at_fermi_level_per_eV_per_atom": 0.45, "unenhanced_sommerfeld_coefficient_mJ_per_K2_per_mol_of_atoms": 1.06, "density_g_per_cm3": 14.12, "volume_Å3_per_atom": 16.1, "magnetic_order": "none", "formation_energy_with_spin_orbit_eV_per_atom": -0.095, "band_gap_with_spin_orbit_eV": 0.0, "states_at_fermi_level_with_spin_orbit_per_eV_per_atom": 0.48, "dimensions_of_bonding": 3, "is_polar": false, "nearest_neighbours_Å": {"Ag–Ag": 2.82, "Au–Au": 2.83, "Pd–Au": 2.83, "Pd–Pd": 2.83}, "neighbours": {"Pd1": "4 Pd at 2.83 Å, 6 Au (2 at 2.83 and 4 at 2.84 Å) and 2 Ag at 2.83 Å [cuboctahedron]", "Pd2": "5 Au (1 at 2.83 and 4 at 2.84 Å), 3 Ag at 2.83 Å and 4 Pd (2 at 2.83 and 2 at 2.84 Å) [cuboctahedron]", "Ag": "2 Ag at 2.82 Å, 8 Pd at 2.83 Å and 2 Au at 2.84 Å [cuboctahedron]", "Au1": "8 Pd at 2.83 Å and 4 Ag at 2.84 Å [cuboctahedron]", "Au2": "4 Au at 2.83 Å and 8 Pd at 2.84 Å [cuboctahedron]", "Au3": "4 Au at 2.83 Å and 8 Pd at 2.84 Å [cuboctahedron]"}, "lowest_mixture_of_other_formulas": [{"formula": "Pd2AgAu", "space_group": "Imma", "share_of_atoms": 0.667, "formation_energy_eV_per_atom": -0.104, "structure_is_by_analogy": true}, {"formula": "PdAu", "space_group": "I4_1/amd", "share_of_atoms": 0.333, "formation_energy_eV_per_atom": -0.111, "structure_is_from": "our own calculations"}], "energy_above_that_mixture_meV_per_atom": 18}, "structure": {"cell": {"a": 4.009, "b": 12.002, "c": 8.029}, "sites": [["Pd", "4k", 0, 0, 0.2492], ["Pd", "8n", 0, 0.3336, 0.2492], ["Ag", "4i", 0, 0.1671, 0], ["Au", "2b", 0.5, 0, 0], ["Au", "2c", 0.5, 0, 0.5], ["Au", "4j", 0, 0.1669, 0.5]], "relaxed_in": "r²SCAN", "before_relaxation": {"source": "a calculated one from the Alexandria database", "space_group": "Cmmm", "cell": {"a": 4.081, "b": 12.255, "c": 7.977}, "sites": [["Pd", "4k", 0, 0, 0.2492], ["Pd", "8n", 0, 0.3337, 0.2498], ["Ag", "4i", 0, 0.167, 0], ["Au", "2b", 0.5, 0, 0], ["Au", "2c", 0.5, 0, 0.5], ["Au", "4j", 0, 0.167, 0.5]]}}, "notes_on_the_results": {"notes": ["No lower state came from starting with parallel spins."]}, "run_times": {"relaxation_and_ground_state": ["The learned potential PET-MAD, first guess at the structure, which DFT may not use (12 atoms): 11 s on 4 vCPUs (AMD EPYC).", "r²SCAN single point, 5 runs (12 atoms): from 7 s (48 k-points, spin-polarised) to 20 s (432 k-points) on 4 vCPUs (AMD EPYC), summing to 68 s.", "r²SCAN relaxation (12 atoms, 216 k-points, 6 steps): 27 s on 16 vCPUs (Intel Xeon).", "r²SCAN single point with band energies (12 atoms, 240 k-points, bands at 193 k-points): 29 s on 16 vCPUs (Intel Xeon).", "r²SCAN single point with density of states (12 atoms, 96 k-points, 768-point k-mesh for the density of states): 19 s on 16 vCPUs (Intel Xeon).", "r²SCAN+SOC single point with density of states (12 atoms, 96 k-points, 768-point k-mesh for the density of states): 49 s on 16 vCPUs (Intel Xeon).", "Together these used 38 vCPU-minutes."]}}